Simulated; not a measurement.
{"material": "amorphous Hf₄₁Al₃₁Nb₁₈Pb₁₀ oxide", "family": "optical oxide films and glasses", "design": {"base": "Hf", "second": "Pb", "second_percent": 10, "third": "Nb", "third_percent": 18, "fourth": "Al", "fourth_percent": 31}, "nominal_atomic_percent": {"Al": 10.93, "Hf": 14.46, "Nb": 6.35, "O": 64.73, "Pb": 3.53}, "method": "One cell of this glass, which learned potentials quenched from the melt and DFT then relaxed. One cell's values scatter about the glass's. Springs kept the hot anions from pairing. So fast a quench leaves more disorder than a real glass has, and the composition may really crystallise or unmix. VASP then calculated the cells in r²SCAN+rVV10 at one k-point, without spin. A cell counts as relaxed if no force is over 0.15 eV/Å. A learned potential proposes how the ions follow a strain or a field, and directions in which it slides are pinned. That can leave one cell's modulus a fifth too high. The moduli are Voigt's averages, an upper bound. Neighbours are counted within 1.32 times the cation's usual distance to its three nearest anions, and their means are over the cations. The mean bond length averages each kind of bond's median. The formation energy is from the elements' crystals and molecules, whose runs had their own cutoff and k-meshes, with no correction. The electrons' responses are plain r²SCAN's. The spectrum is of independent electrons on a finer mesh, with the empty bands raised by HSE06's shift. Tauc's line is fitted where α is 30,000 to 200,000 per cm, and no gap is given where it ends well below the cells' lowest transitions. The index is at 633 nm, from ε∞ in a finite field, with that spectrum's dispersion.", "check_against_measurements": {"summary": "Against measurements on dense films and bulk glasses of oxides and oxynitrides, this method's mean error, and its root-mean-square error in a change, were: density 1% low and 5% (45 cases); Young's modulus 18% low and 21% (29 cases); index 1% high and 3% (34 cases); dielectric constant κ 3% low and 37% (76 cases); Tauc gap 13% low and 23% (31 cases, and 1 with no value). Over amorphous materials of all sorts, they were 1% high and 2% for 50 bond lengths, and 1% high and 13% for 53 coordination numbers. No formation energy or thermal conductivity was compared.", "properties": {"density": {"bar": "met", "least_change_taken_as_resolved": "12%"}, "Young's modulus": {"bar": "missed, with an error in a change of 21% (23% among films), against a bar of 11% and 64% for predicting no change", "least_change_taken_as_resolved": "26%"}, "refractive index": {"bar": "missed, with an error in a change of 4.1% among films, against a bar of 3.5% and 19% for predicting no change", "least_change_taken_as_resolved": "7%"}, "dielectric constant κ": {"bar": "missed, with an error in a change of 37% (45% among films), against a bar of 15% and 90% for predicting no change", "least_change_taken_as_resolved": "57%"}, "Tauc gap": {"bar": "missed, with an error in a change of 23%, against a bar of 9% and 39% for predicting no change", "least_change_taken_as_resolved": "26%"}, "mean bond length": {"bar": "missed, with an error in a change of 2.7% among films, against a bar of 2% and 22% for predicting no change", "least_change_taken_as_resolved": "4%"}, "mean coordination number": {"bar": "missed, with an error in a change of 13% (15% among films), against a bar of 10% and 69% for predicting no change", "least_change_taken_as_resolved": "17%"}}}, "atoms_in_the_cell": {"Al": 10, "Hf": 15, "Nb": 6, "O": 64, "Pb": 4}, "density_g_per_cm3": 7.026, "youngs_modulus_gpa": 124.817, "mean_coordination": 5.771, "mean_bond_length_angstrom": 2.075, "formation_energy_ev_per_atom": -3.221, "static_dielectric_constant": 18.994, "refractive_index": 2.073, "tauc_gap_ev": 4.229, "bulk_modulus_gpa": 107.809, "shear_modulus_gpa": 47.748, "electronic_dielectric_constant": 4.143, "hse06_gap_between_levels_at_gamma_ev": 3.949, "failures": [], "structure_from_the_learned_potential": {"cubic_cell_side_angstrom": 10.837, "positions_angstrom": {"Al": [[5.117, 7.95, 2.933], [0.811, 8.381, 10.657], [8.658, 5.404, 5.545], [0.082, 1.817, 2.303], [8.142, 8.654, 5.76], [4.093, 9.24, 8.676], [6.742, 5.087, 8.08], [4.735, 10.456, 2.088], [9.015, 0.617, 5.19], [5.966, 3.953, 5.243]], "Hf": [[6.644, 5.431, 2.762], [5.879, 7.229, 0.02], [3.466, 8.868, 5.115], [3.906, 2.964, 3.237], [2.842, 0.697, 0.008], [3.781, 5.771, 5.751], [1.99, 3.634, 0.294], [1.534, 9.577, 2.346], [8.719, 7.72, 9.133], [7.319, 1.692, 2.342], [0.901, 3.378, 5.299], [1.437, 0.468, 5.067], [2.676, 6.381, 2.072], [5.568, 0.483, 4.971], [5.561, 3.531, 0.158]], "Nb": [[7.153, 10.623, 7.666], [2.866, 6.168, 9.434], [10.503, 5.01, 2.826], [1.148, 8.052, 7.154], [10.373, 4.863, 8.345], [6.671, 10.515, 10.757]], "O": [[2.413, 2.339, 9.639], [6.819, 7.389, 2.948], [1.167, 1.876, 0.915], [9.484, 5.925, 9.729], [2.126, 7.163, 5.756], [10.458, 7.053, 7.493], [3.58, 8.672, 7.11], [0.758, 9.834, 6.825], [2.645, 4.354, 5.026], [3.049, 0.049, 2.039], [0.42, 3.28, 3.258], [1.656, 9.42, 4.432], [7.475, 8.517, 10.65], [10.022, 3.199, 8.98], [4.859, 0.18, 0.259], [10.197, 8.778, 9.771], [1.316, 4.99, 9.493], [6.239, 3.803, 9.167], [6.202, 3.431, 2.211], [3.248, 10.762, 8.969], [10.134, 4.755, 4.802], [4.741, 6.456, 1.884], [7.551, 1.173, 4.345], [3.86, 2.576, 0.972], [9.138, 9.737, 4.779], [0.161, 8.402, 1.538], [6.555, 5.363, 0.627], [1.738, 7.873, 8.962], [8.378, 7.061, 5.246], [6.793, 6.594, 9.026], [8.729, 5.449, 2.371], [6.658, 9.725, 5.886], [8.246, 8.837, 7.533], [9.212, 2.111, 1.977], [2.735, 4.37, 2.177], [7.42, 10.575, 1.683], [3.818, 4.906, 10.49], [5.259, 1.14, 2.945], [2.368, 1.981, 4.104], [10.482, 1.573, 5.123], [0.912, 6.315, 3.12], [0.154, 4.45, 1.022], [7.922, 0.207, 9.444], [4.938, 4.777, 4.012], [5.059, 2.496, 5.027], [1.969, 6.949, 0.355], [6.732, 1.802, 0.316], [1.7, 9.874, 0.19], [4.631, 7.248, 4.681], [3.329, 5.752, 7.732], [8.754, 0.657, 6.964], [3.104, 8.199, 2.841], [8.449, 4.974, 7.298], [3.595, 0.062, 5.533], [5.622, 4.949, 6.644], [4.25, 7.695, 9.711], [5.807, 9.778, 8.924], [5.343, 8.889, 1.301], [0.422, 0.272, 3.06], [7.461, 4.494, 4.569], [5.021, 9.619, 3.742], [1.501, 1.818, 6.702], [0.639, 4.512, 6.932], [5.984, 1.029, 6.991]], "Pb": [[8.848, 3.905, 0.131], [8.816, 8.676, 2.584], [3.564, 1.948, 7.689], [10.713, 0.816, 8.328]]}}, "structure_relaxed_by_dft": {"cubic_cell_side_angstrom": 10.819, "positions_angstrom": {"Al": [[5.1, 7.94, 2.92], [0.813, 8.359, 10.621], [8.644, 5.391, 5.531], [0.075, 1.808, 2.31], [8.116, 8.64, 5.741], [4.098, 9.22, 8.664], [6.74, 5.08, 8.069], [4.725, 10.444, 2.078], [8.989, 0.63, 5.181], [5.957, 3.938, 5.247]], "Hf": [[6.633, 5.427, 2.77], [5.881, 7.216, 0.036], [3.466, 8.851, 5.095], [3.884, 2.962, 3.252], [2.834, 0.702, 0.005], [3.786, 5.753, 5.724], [1.97, 3.623, 0.293], [1.527, 9.551, 2.33], [8.706, 7.713, 9.12], [7.284, 1.701, 2.35], [0.897, 3.357, 5.283], [1.416, 0.444, 5.058], [2.677, 6.363, 2.081], [5.557, 0.478, 4.963], [5.53, 3.534, 0.162]], "Nb": [[7.156, 10.609, 7.658], [2.872, 6.168, 9.422], [10.492, 5.016, 2.825], [1.169, 8.034, 7.124], [10.387, 4.858, 8.336], [6.668, 10.505, 10.748]], "O": [[2.376, 2.338, 9.609], [6.807, 7.393, 2.903], [1.154, 1.866, 0.917], [9.471, 5.92, 9.717], [2.142, 7.143, 5.716], [10.454, 7.037, 7.464], [3.549, 8.646, 7.105], [0.767, 9.815, 6.808], [2.662, 4.316, 4.998], [3.038, 0.046, 2.033], [0.423, 3.278, 3.243], [1.652, 9.385, 4.416], [7.485, 8.498, 10.663], [10.006, 3.191, 8.954], [4.857, 0.191, 0.258], [10.19, 8.779, 9.725], [1.311, 4.985, 9.474], [6.241, 3.803, 9.163], [6.148, 3.437, 2.213], [3.251, 10.742, 8.951], [10.118, 4.744, 4.792], [4.744, 6.432, 1.885], [7.52, 1.186, 4.35], [3.831, 2.557, 0.947], [9.116, 9.733, 4.779], [0.153, 8.375, 1.512], [6.561, 5.35, 0.632], [1.728, 7.853, 8.95], [8.349, 7.046, 5.217], [6.781, 6.591, 9.016], [8.715, 5.444, 2.368], [6.634, 9.704, 5.869], [8.225, 8.821, 7.512], [9.185, 2.098, 1.993], [2.74, 4.355, 2.173], [7.376, 10.559, 1.716], [3.823, 4.906, 10.482], [5.234, 1.144, 2.938], [2.353, 1.96, 4.1], [10.454, 1.58, 5.094], [0.925, 6.321, 3.13], [0.159, 4.452, 1.024], [7.92, 0.216, 9.438], [4.935, 4.779, 4.027], [5.041, 2.49, 5.029], [1.973, 6.931, 0.362], [6.722, 1.808, 0.321], [1.708, 9.844, 0.187], [4.646, 7.238, 4.665], [3.319, 5.755, 7.714], [8.741, 0.67, 6.955], [3.109, 8.184, 2.84], [8.433, 4.972, 7.281], [3.585, 0.055, 5.529], [5.617, 4.946, 6.644], [4.247, 7.687, 9.698], [5.812, 9.749, 8.921], [5.314, 8.874, 1.284], [0.411, 0.253, 3.054], [7.453, 4.465, 4.563], [5.021, 9.606, 3.725], [1.476, 1.804, 6.695], [0.649, 4.516, 6.905], [5.959, 1.015, 6.986]], "Pb": [[8.814, 3.919, 0.127], [8.806, 8.654, 2.579], [3.56, 1.943, 7.661], [10.721, 0.814, 8.361]]}}, "run_times": ["melt and quench on the learned potential PET-MAD-S 1.6 (with VASP's single points, to correct its pressure), 6 runs (96 to 103 atoms): 9,891 to 12,343 s each on 4 vCPUs (AMD EPYC).", "r²SCAN+rVV10 relaxation in VASP, 6 runs (96 to 103 atoms): 354 to 919 s each on 16 vCPUs (AMD EPYC, Intel Xeon).", "r²SCAN response to a field in VASP, 4 runs (99 to 103 atoms): 1,625 to 2,989 s each on 16 vCPUs (AMD EPYC).", "r²SCAN+rVV10 force constants in VASP, 4 runs (99 to 103 atoms): 478 to 815 s each on 16 vCPUs (AMD EPYC, Intel Xeon).", "r²SCAN+rVV10 elastic constants in VASP, 6 runs (96 to 103 atoms): 777 to 1,351 s each on 16 vCPUs (AMD EPYC).", "HSE06 levels in VASP, 4 runs (99 to 103 atoms): 197 to 279 s each on 16 vCPUs (AMD EPYC).", "r²SCAN optical spectrum in VASP, 4 runs (99 to 103 atoms): 661 to 1,168 s each on 16 vCPUs (AMD EPYC, Intel Xeon)."]}